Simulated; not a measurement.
{"formula": "CaFe5P3", "space_group": "Cmcm", "property": "electric field gradients and quadrupole couplings", "method": {"name": "r²SCAN", "program": "dft", "known_error": "In our tests on 74 crystals, none a known magnet or with a U, 83 quadrupole couplings lay typically 10% from the measured ones, but small ones can be far off, and in four salts with nearly degenerate d orbitals Fe's Mössbauer splittings were mostly 1.6 to 3 times too large."}, "notes": ["The gradients are for atoms at rest. Vzz is the tensor's principal value of largest size. A coupling is the size of eQVzz/h, for the isotope's tabulated quadrupole moment Q (Stone, IAEA, INDC(NDS)-0833, 2021). A site's number counts its element's sites in the structure's order.", "The gradients are those of the magnetic state, whose order, uneven filling of the orbitals or slight distortion can give a site a gradient or an asymmetry that the structure's symmetry forbids. Where it makes a site's atoms differ, the largest is given. An NQR line leaves out the hyperfine field of that order, which would split it.", "The remaining notes are on the crystal's structure and ground state.", "r²SCAN puts the magnetic metals Cr, Fe and Co too low in energy beside many of their compounds, so one that has been made can seem unstable, most of all where that element is among its competing phases.", "r²SCAN can give a metal moments that are too large, or that the real one lacks, and can choose the wrong order."], "caution": "Some of these results are doubtful; see the notes after them.", "values": {"sites": {"Ca": {"Vzz_1e21_V_per_m2": 0.76, "asymmetry": 0.89, "Vzz_axis": "at 89° to its shortest bond (to P)", "isotope": "43Ca", "quadrupole_coupling_size_MHz": 0.755, "highest_NQR_line_MHz": 0.148}, "Fe1": {"Vzz_1e21_V_per_m2": -6.96, "asymmetry": 0.89}, "Fe2": {"Vzz_1e21_V_per_m2": -3.54, "asymmetry": 0.35}, "Fe3": {"Vzz_1e21_V_per_m2": -4.15, "asymmetry": 0.94}, "P1": {"Vzz_1e21_V_per_m2": 1.74, "asymmetry": 0.81}, "P2": {"Vzz_1e21_V_per_m2": 1.33, "asymmetry": 0.49}}}, "structure": {"cell": {"a": 3.697, "b": 11.995, "c": 11.292}, "sites": [["Ca", "4c", 0, 0.1633, 0.25], ["Fe", "4a", 0, 0, 0], ["Fe", "8f", 0, 0.1928, 0.5563], ["Fe", "8f", 0, 0.443, 0.1444], ["P", "4c", 0, 0.8776, 0.25], ["P", "8f", 0, 0.3792, 0.5511]], "relaxed_in": "r²SCAN", "starting_structure": "a calculated one from the Alexandria database"}, "ground_state": {"method": "r²SCAN", "program": "dft", "energy_above_hull_meV_per_atom": 42, "magnetic_order": "antiferromagnetic"}, "notes_on_the_results": {"notes": ["At Fe1, Fe2, Fe3, P1 and P2, a coarser mesh of k-points may change the gradient by up to a quarter, or by 0.04 × 10²¹ V/m² where it is small.", "Where the asymmetry is near 1, Vzz's sign and axis say little.", "The remaining notes are on the crystal's structure and ground state.", "In its magnetic order, a distortion strains the crystal by up to 0.5% and shifts atoms by up to 0.09 Å, which is averaged out in the structure that is given."]}, "run_times": {"this_property": ["r²SCAN single point with electric field gradients, 2 runs (36 atoms, spin-polarised): 62 s (120 k-points) and 2.3 min (224 k-points) on 16 vCPUs (AMD EPYC)."]}}